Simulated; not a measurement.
{"formula": "CaMgTaN3", "space_group": "P2_1/m", "property": "spin–orbit splittings at the band edges", "method": {"name": "r²SCAN with spin–orbit coupling", "program": "dft", "known_error": "In our tests on 11 semiconductors with no atom heavier than tellurium, r²SCAN's split-off energies were typically 5% under the measured ones (in Carrier and Wei, arXiv:cond-mat/0403409), while its gaps are usually too narrow, and its spin splittings have had only one test against measurement (Sakano et al., arXiv:1205.3005)."}, "notes": ["The bands, and so the gap, were made self-consistent with spin–orbit coupling, with no atom moved.", "The crystal has an inversion, which with time reversal keeps every level twofold, so no band's spins are split.", "Coordinates of k are in the reciprocal axes of the conventional cell.", "The remaining notes are on the crystal's structure and ground state.", "The gap in r²SCAN is typically 20 to 30% too narrow, by our tests."], "structure": {"cell": {"a": 5.828, "b": 3.136, "c": 7.793, "beta": 91.17}, "sites": [["Ca", "2e", 0.0858, 0.25, 0.3279], ["Mg", "2e", 0.7343, 0.25, 0.0033], ["Ta", "2e", 0.4025, 0.25, 0.6839], ["N", "2e", 0.1356, 0.25, 0.8301], ["N", "2e", 0.4275, 0.25, 0.1758], ["N", "2e", 0.7126, 0.25, 0.4797]], "relaxed_in": "r²SCAN", "starting_structure": "a calculated one from the Alexandria database"}, "values": {"r²SCAN_gap_without_the_coupling_eV": 1.3, "r²SCAN_gap_with_the_coupling_eV": 1.31, "valence_top_at": "near k = (0, 0.11, 0)", "conduction_bottom_at": "Γ", "valence_spin_splitting_meV": 0, "valence_spin_splitting_coefficient_α_eV_Å": 0, "conduction_spin_splitting_meV": 0, "conduction_spin_splitting_coefficient_α_eV_Å": 0}, "ground_state": {"method": "r²SCAN", "program": "dft", "energy_above_hull_meV_per_atom": 62, "magnetic_order": "none"}, "notes_on_the_results": {"notes": ["Without the coupling, neither edge is a threefold level that lies clear of the other bands, so no split-off energy is given."]}, "run_times": {"this_property": ["r²SCAN+SOC single point with band energies (12 atoms, 60 k-points, with a search for the band edges over many further k-points): 9 s on 16 vCPUs (AMD EPYC)."]}}